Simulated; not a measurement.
{"formula": "C36H30O6", "space_group": "P-1", "property": "Bader charges", "method": {"name": "r²SCAN+rVV10, with Bader's analysis of the density", "program": "our DFT code", "known_error": "In our tests on over 100 crystals, our DFT code's and VASP's mean charges of an element differed by 0.01 e in the median, and by about 0.3 e at most, in perchlorates, where our DFT code's match a calculation with all the electrons."}, "notes": ["Sites are numbered by element in the order of the structure's list, and are given only where an element's atoms differ by 0.05 e or more.", "A Bader charge is not an oxidation state: in a salt it's usually smaller, and in an alloy it also counts how the atoms share the space.", "Our own script averages the atoms' charges, and gives any maximum of the density on a bond between two like atoms of a non-metal or metalloid to those atoms.", "The remaining notes are on the crystal's structure and ground state.", "In a crystal of molecules, the gap in r²SCAN+rVV10 was typically 35 to 45% narrower than by G₀W₀ in our tests."], "values": {"mean_charges_e": {"C": 0.14, "H": 0.06, "O": -1.15}, "charges_of_unlike_sites_e": {"C1": 0.4, "C2": -0.01, "C3": 0.0, "C4": -0.01, "C5": 0.01, "C6": 0.42, "C7": 0.42, "C8": 0.0, "C9": 0.43, "C10": 0.01, "C11": 0.01, "C12": -0.01, "C13": 0.04, "C14": -0.02, "C15": 0.03, "C16": 0.43, "C17": 0.43, "C18": 0.02, "H1": 0.09, "H2": 0.07, "H3": 0.07, "H4": 0.05, "H5": 0.09, "H6": 0.04, "H7": 0.05, "H8": 0.04, "H9": 0.05, "H10": 0.03, "H11": 0.07, "H12": 0.05, "H13": 0.04, "H14": 0.03, "H15": 0.08}, "mean_basin_volumes_Å3": {"C": 10.4, "H": 7.1, "O": 13.9}}, "structure": {"cell": {"a": 7.592, "b": 8.319, "c": 11.523, "alpha": 97.54, "beta": 99.83, "gamma": 99.13}, "sites": [["C", "2i", 0.015, 0.2073, 0.1011], ["C", "2i", 0.0611, 0.3853, 0.6014], ["C", "2i", 0.0943, 0.4246, 0.7278], ["C", "2i", 0.1102, 0.9098, 0.8708], ["C", "2i", 0.2134, 0.2303, 0.1075], ["C", "2i", 0.2262, 0.3922, 0.5691], ["C", "2i", 0.2506, 0.7139, 0.9376], ["C", "2i", 0.282, 0.8591, 0.8962], ["C", "2i", 0.2783, 0.4497, 0.7659], ["C", "2i", 0.2817, 0.3724, 0.452], ["C", "2i", 0.2858, 0.914, 0.5924], ["C", "2i", 0.3114, 0.8223, 0.2049], ["C", "2i", 0.3709, 0.5992, 0.9726], ["C", "2i", 0.3799, 0.9539, 0.3021], ["C", "2i", 0.3916, 0.4735, 0.8846], ["C", "2i", 0.4355, 0.0313, 0.6746], ["C", "2i", 0.4583, 0.7622, 0.1757], ["C", "2i", 0.4781, 0.627, 0.0882], ["H", "2i", -0.0043, 0.4309, 0.7843], ["H", "2i", 0.0684, 0.6417, 0.4592], ["H", "2i", 0.0837, 1.0201, 0.8365], ["H", "2i", 0.1641, 0.313, 0.3827], ["H", "2i", 0.1714, 0.7773, 0.1619], ["H", "2i", 0.1853, 0.9784, 0.5482], ["H", "2i", 0.2152, 0.8277, 0.6409], ["H", "2i", 0.2483, 0.2546, 0.0226], ["H", "2i", 0.262, 0.1192, 0.1284], ["H", "2i", 0.2866, 0.3345, 0.176], ["H", "2i", 0.302, 0.0295, 0.348], ["H", "2i", 0.3361, 0.4906, 0.4277], ["H", "2i", 0.3395, 0.8443, 0.5241], ["H", "2i", 0.3876, 0.2975, 0.4513], ["H", "2i", 0.4127, 0.9218, 0.8857], ["O", "2i", 0.0697, 0.672, 0.9407], ["O", "2i", 0.3605, 0.4322, 0.6689], ["O", "2i", 0.3864, 0.1477, 0.7509]], "relaxed_in": "r²SCAN+rVV10", "starting_structure": "a measured one from the Crystallography Open Database"}, "ground_state": {"method": "r²SCAN+rVV10", "program": "our DFT code", "energy_above_hull_meV_per_atom": 240, "magnetic_order": "none"}, "notes_on_the_results": {"notes": ["The basins leave out 4% of the cell, where the density is under 0.001 electrons per bohr³."]}, "run_times": {"this_property": ["Our DFT code, r²SCAN+rVV10 single point with Bader charges (72 atoms, 72 k-points): 65 s on 16 vCPUs (Intel Xeon)."]}}